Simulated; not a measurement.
{"material": "amorphous SiO₂/largely crystalline HfO₂ with an oxide layer of 50% Ca and 50% Sm", "family": "dipole layers between amorphous silica and largely crystalline hafnia", "design": {"dopant": "Sm", "codopant": "Ca", "share": 50}, "added_cations_1e14_per_cm2": {"Ca": 3.63, "Sm": 3.63}, "method": "Learned potentials made this structure. NEP89 quenched the two films, and PET-MAD relaxed them, and then, with every mass set to 25 u, melted the middle of the stack at 5000 K, held it at 3200 K for 4.5 ps, cooled it to 1400 K in 9 ps and then to 100 K, and relaxed it. r²SCAN in our DFT code at 500 eV (PAW, Γ point, dipole correction) then relaxed it for up to 12 steps, towards 0.12 eV/Å. Atoms tagged 0 stayed where the potentials put them, and those tagged 2 moved as one body. The undoped stacks' and crystalline oxides' values were calculated beforehand in our DFT code, with the same PAW files. A threshold shift is the vacuum step of a blank, which is the same stack with a layer of HfO₂, less this stack's. The learned potential is poor for open 4f shells, so it melted Y in place of Sm, and only the DFT relaxation tells the two apart. There Sm is trivalent, with its 4f electrons held in the core, so their levels are left out of the gap.", "check_against_measurements": "This method missed its check: for six elements, differences between mean shifts were 0.32 V off, where 0.25 was allowed and predicting no change gives 0.44. That supports a large change's direction, and not its size. The other quantities are unchecked. No measured shift was compared for Ca. No measured shift was compared for Sm.", "limits": "There is no silicon channel, gate metal or fixed charge, and the layer was put at the interface by hand. The potentials have no explicit long-range electrostatics. PET-MAD's energies favour large dipoles more than r²SCAN's do, so it probably exaggerates differences between layers. The slab's free faces can set its gap. The melt's height is fixed by an assumed volume for each oxide, which the added thickness mostly repeats.", "note": "This is one small glass. Its step scatters from glass to glass by 0.6 to 1.2 V, depending on the layer, so only the mean of many is a prediction. A state's shares are as our DFT code divides it among the atoms, and another division would give other shares.", "caution": "Some of these results are doubtful; see the notes after them.", "zero_of_the_shifts": "The blank only adds HfO₂ to HfO₂, which should shift nothing, yet its vacuum step lies 0.26 ± 0.05 V from that of the stack with no layer, for an unknown cause. So the zero of these shifts is unsure by about that much, and those from the blank were mostly more negative than the measured ones.", "threshold_shift_of_all_cells_V": {"mean": -0.645, "standard_error": 0.078, "cells": 128, "mean_from_the_stack_with_no_layer": -0.38}, "r2SCAN": {"vacuum_step_hafnia_less_silica_eV": -0.607, "slab_gap_eV": 4.185, "highest_filled_state_shares": {"Si": 0.0, "O": 0.94, "Hf": 0.05, "Sm": 0.0, "Ca": 0.01}, "lowest_empty_state_shares": {"Si": 0.17, "O": 0.59, "Hf": 0.01, "Sm": 0.03, "Ca": 0.2}, "threshold_shift_V": -0.937, "largest_force_left_eV_per_angstrom": 0.085, "dopants": {"Ca": {"effective_coordination_number": 4.25, "oxygen_bond_angstrom": 2.354, "share_of_its_oxygens_on_Si": 0.53, "share_of_its_oxygens_on_Hf": 0.47}, "Sm": {"effective_coordination_number": 5.41, "oxygen_bond_angstrom": 2.35, "share_of_its_oxygens_on_Si": 0.39, "share_of_its_oxygens_on_Hf": 0.61}}, "Si_O_Si_bridges": 44, "oxygens_on_one_Si": 9, "O_O_bonds": 0}, "structure_from_the_learned_potentials": {"cell_angstrom": [10.5, 10.5, 29.0], "elements": "Si O Si Si Si O O O O Si O O Si O O O O O Si O O Si O O Si Si O Si O Si O O O O Si O O Si O Si O O O Si Si O Si Si Si O Si O O O Si O O O O O O O O Si O O O O O Si O O Hf O Hf O O O O O O Hf O O O Hf Hf O Hf O O Hf Hf Hf O O Hf O Hf O O Hf Hf Hf O Hf O O O Hf O O Hf Hf Hf O O O O O O Hf O O Hf O O O O O O O O O O Hf O O Hf Hf O O O O Sm Ca Ca O O O O O O Sm Ca O O O O Sm Ca Sm", "tags": "000010011100010000011100110110011101101110000110110000111001101111001000221212122212212122222111211121122122221122122121122111222221111112111111111111111111111111", "positions_angstrom": [[8.664, 9.329, 6.313], [10.185, 8.838, 6.252], [7.684, 6.596, 6.166], [7.259, 2.282, 8.592], [6.254, 0.236, 10.806], [2.057, 10.131, 6.234], [5.978, 1.662, 7.798], [2.164, 5.528, 11.38], [10.009, 9.982, 14.916], [2.892, 2.426, 9.142], [9.453, 3.037, 5.319], [3.985, 9.291, 7.709], [4.941, 5.082, 6.339], [1.718, 10.184, 10.672], [10.035, 4.465, 7.568], [1.264, 8.725, 8.298], [8.048, 9.364, 7.833], [1.68, 3.224, 8.366], [7.469, 8.053, 8.633], [6.962, 3.083, 13.016], [3.519, 7.506, 9.724], [10.346, 8.787, 13.82], [6.226, 5.941, 5.823], [8.746, 0.332, 5.703], [5.353, 4.438, 9.302], [2.643, 7.129, 11.084], [8.416, 2.32, 7.477], [1.223, 0.163, 12.211], [4.302, 3.226, 9.231], [5.539, 1.998, 6.253], [4.389, 0.881, 5.982], [7.999, 7.747, 10.172], [9.829, 9.411, 10.058], [7.165, 1.357, 9.932], [3.386, 0.126, 7.024], [2.527, 2.22, 10.655], [0.168, 4.953, 9.883], [2.026, 5.938, 6.187], [10.251, 0.772, 12.248], [5.521, 2.324, 12.981], [6.94, 3.826, 9.068], [6.88, 1.986, 5.33], [7.811, 8.13, 5.565], [4.512, 8.522, 9.011], [0.859, 4.606, 8.482], [2.3, 1.2, 12.893], [2.549, 2.694, 12.265], [1.22, 8.806, 6.676], [0.621, 4.858, 11.465], [5.571, 5.277, 10.653], [9.922, 4.499, 5.94], [8.8, 5.603, 5.544], [1.813, 5.718, 7.788], [5.887, 7.891, 8.492], [8.738, 8.952, 11.162], [0.96, 3.38, 11.994], [5.611, 0.93, 12.118], [4.932, 5.23, 7.943], [3.539, 5.602, 5.721], [1.169, 7.682, 10.698], [4.315, 3.089, 12.129], [0.9, 5.006, 5.423], [5.185, 9.767, 10.016], [0.898, 9.053, 9.859], [7.479, 9.881, 11.423], [9.285, 8.429, 12.575], [4.967, 3.49, 6.029], [1.839, 7.519, 5.934], [5.014, 2.357, 14.569], [8.409, 1.913, 5.906], [7.998, 6.759, 7.781], [3.024, 1.074, 8.267], [6.229, 5.14, 22.155], [7.341, 3.39, 21.864], [4.604, 10.466, 19.646], [10.062, 10.388, 21.667], [2.163, 5.196, 16.071], [7.672, 1.641, 23.678], [0.264, 8.593, 19.919], [4.863, 1.638, 23.63], [10.061, 3.383, 21.663], [3.565, 10.387, 23.253], [5.956, 5.237, 19.949], [2.093, 10.387, 21.861], [7.343, 10.392, 21.865], [2.097, 4.906, 18.197], [0.978, 1.637, 22.144], [5.543, 6.839, 17.77], [0.979, 8.637, 22.146], [2.421, 8.638, 23.676], [2.42, 1.64, 23.67], [8.817, 3.388, 23.251], [0.979, 5.136, 22.145], [10.145, 3.312, 19.537], [8.346, 9.936, 18.608], [3.458, 4.955, 19.775], [6.23, 8.642, 22.153], [4.648, 5.316, 14.906], [9.949, 6.724, 19.502], [8.859, 1.791, 19.403], [4.813, 10.39, 21.67], [4.38, 6.948, 19.562], [3.855, 6.631, 16.268], [8.816, 10.39, 23.253], [7.674, 5.139, 23.681], [3.369, 3.314, 15.478], [10.115, 1.638, 23.623], [4.864, 5.139, 23.629], [2.091, 6.887, 21.863], [6.227, 1.641, 22.154], [2.221, 1.792, 15.938], [5.768, 10.445, 17.933], [3.566, 6.887, 23.255], [3.563, 3.387, 23.254], [10.142, 0.006, 19.466], [10.06, 6.886, 21.663], [4.863, 8.637, 23.626], [3.505, 8.898, 19.221], [2.42, 5.137, 23.675], [1.229, 9.262, 13.098], [6.061, 1.639, 20.047], [8.819, 6.888, 23.254], [7.673, 8.644, 23.68], [0.793, 1.629, 20.046], [4.717, 3.335, 19.388], [6.411, 3.337, 18.031], [4.812, 6.888, 21.67], [10.115, 5.136, 23.62], [4.812, 3.388, 21.671], [2.092, 3.389, 21.858], [10.115, 8.633, 23.622], [9.755, 3.32, 14.842], [8.133, 7.2, 18.767], [5.915, 8.558, 20.019], [3.627, 1.606, 19.166], [6.822, 8.632, 18.022], [0.8, 5.132, 19.964], [7.341, 6.891, 21.87], [7.286, 1.388, 18.245], [7.24, 5.314, 18.264], [2.938, 6.715, 18.089], [8.784, 4.838, 19.432], [8.156, 5.139, 16.507], [0.469, 3.6, 17.718], [4.254, 5.295, 12.775], [2.762, 10.188, 16.948], [8.049, 5.437, 10.562], [3.472, 8.396, 15.829], [8.258, 1.648, 16.58], [3.745, 3.81, 17.532], [0.14, 6.598, 17.638], [2.664, 3.766, 13.632], [7.659, 8.49, 16.321], [10.45, 1.568, 15.951], [9.33, 2.7, 12.714], [10.38, 7.458, 14.791], [0.443, 10.386, 17.609], [9.698, 5.201, 12.129], [3.601, 7.307, 12.326], [9.718, 8.619, 16.654], [7.307, 3.342, 15.399], [10.285, 5.29, 15.746]]}, "structure_after_r2SCAN": {"cell_angstrom": [10.5, 10.5, 29.0], "elements": "Si O Si Si Si O O O O Si O O Si O O O O O Si O O Si O O Si Si O Si O Si O O O O Si O O Si O Si O O O Si Si O Si Si Si O Si O O O Si O O O O O O O O Si O O O O O Si O O Hf O Hf O O O O O O Hf O O O Hf Hf O Hf O O Hf Hf Hf O O Hf O Hf O O Hf Hf Hf O Hf O O O Hf O O Hf Hf Hf O O O O O O Hf O O Hf O O O O O O O O O O Hf O O Hf Hf O O O O Sm Ca Ca O O O O O O Sm Ca O O O O Sm Ca Sm", "tags": "000010011100010000011100110110011101101110000110110000111001101111001000221212122212212122222111211121122122221122122121122111222221111112111111111111111111111111", "positions_angstrom": [[8.664, 9.329, 6.313], [10.185, 8.838, 6.252], [7.684, 6.596, 6.166], [7.259, 2.282, 8.592], [6.277, 0.195, 10.772], [2.057, 10.131, 6.234], [5.978, 1.662, 7.798], [2.151, 5.453, 11.322], [9.934, 9.717, 14.818], [2.888, 2.423, 9.128], [9.453, 3.037, 5.319], [3.985, 9.291, 7.709], [4.941, 5.082, 6.339], [1.744, 10.094, 10.66], [10.035, 4.465, 7.568], [1.264, 8.725, 8.298], [8.048, 9.364, 7.833], [1.68, 3.224, 8.366], [7.469, 8.053, 8.633], [6.861, 3.076, 12.837], [3.515, 7.493, 9.706], [10.358, 8.588, 13.721], [6.226, 5.941, 5.823], [8.746, 0.332, 5.703], [5.359, 4.431, 9.288], [2.624, 7.064, 11.048], [8.416, 2.32, 7.477], [1.228, 0.042, 12.19], [4.291, 3.231, 9.239], [5.539, 1.998, 6.253], [4.389, 0.881, 5.982], [7.994, 7.722, 10.157], [9.834, 9.373, 10.008], [7.189, 1.344, 9.923], [3.386, 0.126, 7.024], [2.462, 2.141, 10.603], [0.132, 4.909, 9.879], [2.026, 5.938, 6.187], [10.236, 0.606, 12.192], [5.464, 2.243, 12.866], [6.938, 3.819, 9.06], [6.88, 1.986, 5.33], [7.811, 8.13, 5.565], [4.512, 8.522, 9.011], [0.859, 4.606, 8.482], [2.276, 1.106, 12.846], [2.502, 2.602, 12.204], [1.22, 8.806, 6.676], [0.611, 4.787, 11.453], [5.605, 5.276, 10.626], [9.922, 4.499, 5.94], [8.8, 5.603, 5.544], [1.813, 5.718, 7.788], [5.887, 7.891, 8.492], [8.756, 8.915, 11.121], [0.901, 3.282, 11.932], [5.602, 0.827, 12.081], [4.932, 5.23, 7.943], [3.539, 5.602, 5.721], [1.146, 7.603, 10.652], [4.256, 2.967, 12.014], [0.9, 5.006, 5.423], [5.194, 9.752, 9.994], [0.898, 8.996, 9.847], [7.515, 9.862, 11.386], [9.292, 8.278, 12.479], [4.967, 3.49, 6.029], [1.839, 7.519, 5.934], [4.988, 2.213, 14.444], [8.409, 1.913, 5.906], [7.998, 6.759, 7.781], [3.024, 1.074, 8.267], [6.102, 4.78, 21.959], [7.214, 3.03, 21.668], [4.506, 10.12, 19.456], [9.935, 10.028, 21.471], [2.107, 4.915, 15.914], [7.544, 1.281, 23.482], [0.077, 8.237, 19.679], [4.735, 1.278, 23.434], [9.934, 3.023, 21.467], [3.438, 10.028, 23.058], [5.828, 4.889, 19.754], [1.966, 10.027, 21.666], [7.215, 10.033, 21.669], [1.945, 4.63, 18.044], [0.85, 1.278, 21.948], [5.429, 6.522, 17.604], [0.852, 8.278, 21.95], [2.293, 8.279, 23.48], [2.293, 1.28, 23.474], [8.69, 3.028, 23.056], [0.852, 4.776, 21.949], [10.021, 2.961, 19.342], [8.23, 9.611, 18.36], [3.314, 4.626, 19.619], [6.103, 8.282, 21.957], [4.675, 5.093, 14.901], [9.803, 6.348, 19.333], [8.732, 1.456, 19.165], [4.686, 10.031, 21.474], [4.269, 6.622, 19.406], [3.762, 6.404, 16.171], [8.689, 10.03, 23.057], [7.546, 4.779, 23.485], [3.318, 3.107, 15.381], [9.987, 1.279, 23.427], [4.736, 4.779, 23.433], [1.964, 6.528, 21.667], [6.099, 1.281, 21.958], [2.198, 1.56, 15.759], [5.635, 10.102, 17.708], [3.438, 6.527, 23.059], [3.436, 3.028, 23.058], [10.004, -0.32, 19.288], [9.933, 6.527, 21.467], [4.736, 8.278, 23.43], [3.382, 8.559, 19.123], [2.293, 4.778, 23.479], [1.241, 9.13, 13.047], [5.946, 1.292, 19.845], [8.692, 6.528, 23.058], [7.546, 8.284, 23.484], [0.658, 1.292, 19.859], [4.587, 3.009, 19.205], [6.279, 3.016, 17.831], [4.685, 6.528, 21.474], [9.988, 4.776, 23.424], [4.685, 3.028, 21.475], [1.965, 3.03, 21.662], [9.988, 8.273, 23.426], [9.579, 3.037, 14.604], [8.046, 6.876, 18.524], [5.823, 8.213, 19.816], [3.524, 1.248, 18.939], [6.697, 8.302, 17.79], [0.667, 4.764, 19.788], [7.214, 6.532, 21.674], [7.144, 1.059, 18.024], [7.118, 4.987, 18.073], [2.824, 6.418, 17.953], [8.648, 4.488, 19.24], [8.056, 4.858, 16.334], [0.358, 3.242, 17.525], [4.328, 5.217, 12.729], [2.723, 10.017, 16.795], [8.046, 5.432, 10.635], [3.438, 8.183, 15.744], [8.079, 1.359, 16.361], [3.626, 3.52, 17.397], [0.106, 6.172, 17.512], [2.63, 3.666, 13.541], [7.537, 8.126, 16.102], [10.361, 1.32, 15.819], [9.24, 2.511, 12.508], [10.428, 7.22, 14.61], [0.387, 10.109, 17.484], [9.722, 5.162, 12.17], [3.565, 7.259, 12.295], [9.645, 8.281, 16.587], [7.201, 3.103, 15.24], [10.218, 5.017, 15.452]]}, "notes_on_the_results": {"known_limit": "Where our DFT code holds a lanthanide's 4f shell in the core, it uses pslibrary's PAW files with an added f projector. That projector was set by agreement with VASP, so a repeat in VASP isn't wholly independent. "}, "run_times": ["melt and quench of 2 cells with the learned potential PET-MAD, 64 runs (162 atoms): 2,143 to 5,808 s each on 4 vCPUs (AMD EPYC, Intel Xeon).", "r²SCAN relaxation in our DFT code, 128 runs (162 atoms): 126 to 911 s each on 16 vCPUs (AMD EPYC, Intel Xeon).", "HSE06 single point in our DFT code, 4 runs (162 atoms): 661 to 1,191 s each on 16 vCPUs (AMD EPYC, Intel Xeon)."]}